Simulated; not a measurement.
{"formula": "SiC", "space_group": "P6_3mc", "property": "a dopant's or impurity's charge states, levels and formation energy", "of": {"defect": "Fe on Si's site", "site": ["Si", "2b", "1/3", "2/3", 0.2501]}, "series": ["Guests on Si's site in SiC (P6_3mc)", "Fe on Si's site in different crystals"], "results": {"r²SCAN": {"method": {"name": "r²SCAN supercell at one k-point, searched from several starting structures in PBEsol, corrected for its size, and set against HSE06's band edges, with the energies of the states that are stable or nearly so from a larger supercell of 184 atoms", "program": "VASP 6.6.1 for the supercells and the alignment of the band edges, and our DFT code for the host's permittivities, gap in HSE06 and competing phases, with our own scripts for the search, the relaxations and the size correction", "known_error": "As it's run here, against 45 measured levels of 3d metals on a site (19 in Si or Ge), this method was 0.21 eV off on average, or 17% of the gap (101% at worst), and mostly too high, where guessing mid-gap is 24% off. Any that it didn't find in the gap (8) count as at its edge. That missed our pass mark, since it often mistook the change from one guest to another. As it's run here, 30 levels of 3d metals were 0.19 eV from measured ones on average, or 22% of their mean depth, and mostly too high. Any that it didn't find in the gap (1) count as at its edge. The tests of the method as it's run here weren't blind: the calculation, and our rules for which values count, were refined after results on those cases had been seen, though nothing was fitted to them. With earlier builds and no larger supercell, a blind test passed our mark on 28 levels of Ti to Cu, nearly all in tetrahedral semiconductors, whose depths were 0.18 eV from measured ones on average (21% of the mean depth), though both in gaps of over 3.5 eV were 0.8 eV too high. Formation energies were checked only for 8 interstitial 3d metals in Si, and were 0.43 eV (16%) from measured ones on average, and mostly too low.", "formation_energies": "They are VASP's, all lowered by 0.04 eV, which is our DFT code's difference from it on single points at a charge of −1, each with its own elements. That is because VASP's PAW files here are lighter."}, "values": {"host_band_gap_in_HSE06_eV": 3.14, "stable_charges": [2, 1, 0, -1, -2], "transition_levels": [{"charges": "+2/+1", "above_valence_band_eV": 0.34, "below_conduction_band_eV": 2.79}, {"charges": "+1/0", "above_valence_band_eV": 0.91, "below_conduction_band_eV": 2.23}, {"charges": "0/-1", "above_valence_band_eV": 1.43, "below_conduction_band_eV": 1.71}, {"charges": "-1/-2", "above_valence_band_eV": 3.12, "below_conduction_band_eV": 0.02}], "formation_energy_with_fermi_level_at_valence_band_top_eV": {"+2": 2.01, "+1": 2.36, "0": 3.27, "-1": 4.69, "-2": 7.81}, "formation_energy_with_fermi_level_in_mid_gap_eV": 3.12, "growth_for_these_energies": {"favours_the_defect": "most", "chemical_potentials_from_elements_at_0_K_eV": {"Fe": -0.1, "Si": -0.59}, "in_equilibrium_with": ["elemental C", "solid Fe₃Si from our own calculations"]}, "unpaired_electrons": {"+2": 2, "+1": null, "0": null, "-1": 5, "-2": 4}}, "bader_charges": {"method": "Bader's partition of r²SCAN's density in our DFT code, on VASP's structures and spins, in units of e. They are usually much smaller than formal charges.", "by_the_cell's_charge": {"+2": {"guest": 1.11, "atom_that_it_replaces": 2.89, "nearest_neighbours": [{"element": "C", "count": 4, "mean_charge": -2.18, "in_the_perfect_crystal": -2.89}]}, "+1": {"guest": 1.04, "atom_that_it_replaces": 2.89, "nearest_neighbours": [{"element": "C", "count": 4, "mean_charge": -2.29, "in_the_perfect_crystal": -2.89}]}, "0": {"guest": 0.99, "atom_that_it_replaces": 2.89, "nearest_neighbours": [{"element": "C", "count": 4, "mean_charge": -2.41, "in_the_perfect_crystal": -2.89}]}, "−1": {"guest": 1.21, "atom_that_it_replaces": 2.89, "nearest_neighbours": [{"element": "C", "count": 4, "mean_charge": -2.66, "in_the_perfect_crystal": -2.89}]}, "−2": {"guest": 1.0, "atom_that_it_replaces": 2.89, "nearest_neighbours": [{"element": "C", "count": 4, "mean_charge": -2.75, "in_the_perfect_crystal": -2.89}]}}}, "second_code": {"method": "Our DFT code repeated the stable states in r²SCAN as single points on VASP's structures and spins, with its own PAW files and its own energies of the elements. It then searched each for a lower electronic state, with the spin free and the atoms held. The structures, the band edges, any change in a larger supercell and any hydrogen-like estimate are taken from the first calculation, so those aren't checked.", "levels_above_valence_band": {"(+2/+1)": {"VASP_eV": 0.34, "dft_eV": 0.36, "difference_as_percent_of_the_gap": 0.6}, "(+1/0)": {"VASP_eV": 0.91, "dft_eV": 0.98, "difference_as_percent_of_the_gap": 2.1}, "(0/−1)": {"VASP_eV": 1.43, "dft_eV": 1.38, "difference_as_percent_of_the_gap": -1.4}, "(−1/−2)": {"VASP_eV": 3.12, "dft_eV": 3.12, "difference_as_percent_of_the_gap": -0.1}}, "formation_energy_from_the_elements_in_mid_gap": {"VASP_eV": 3.66, "dft_eV": 3.62, "difference_as_percent": -1.1}, "search_by_charge": {"+2": "It found no state more than 0.05 eV lower.", "+1": "It found no state more than 0.05 eV lower.", "0": "It found no state more than 0.05 eV lower.", "−1": "It found no state more than 0.05 eV lower.", "−2": "It found no state more than 0.05 eV lower."}}, "g0w0": {"method": "Our DFT code ran G₀W₀ from r²SCAN, without spin–orbit coupling, on the host's own cell, with a k-mesh of 6×6×2, and on the defect's closed shells, with the supercell's 96 sites and one k-point. A closed shell's quasiparticle gives the level with the atoms held, and our own code corrects that for the cell's size, taking its charge as a point. VASP's energy of the relaxation that follows is added where an electron leaves, and subtracted where one arrives. A level that takes several electrons at once is the mean of its steps. These levels weren't converged in the cell's size or checked against measurements, and a d or f level can depend strongly on the functional from which G₀W₀ starts.", "host's_gap_eV": 3.47, "levels": {"(+1/0)": {"r²SCAN's_level_as_percent_of_HSE06's_gap": 29, "G₀W₀'s_level_above_its_valence_band_eV": 0.89, "as_percent_of_its_gap": 26, "steps": [{"from_charge": 0, "to_charge": 1, "G₀W₀'s_level_with_the_atoms_held_eV": 0.7, "r²SCAN's_relaxation_energy_eV": 0.17, "change_in_a_larger_supercell_eV": 0.02}]}}}}, "HSE06": {"method": {"name": "HSE06 supercell at one k-point, with the atoms relaxed from where r²SCAN left them after a search in PBEsol, and corrected for its size, with r²SCAN's changes of energy in a larger supercell of 184 atoms", "program": "Our DFT code, after the semilocal runs in VASP 6.6.1, with our own scripts for the search, the relaxations and the size correction", "known_error": "As it's run here, against 45 measured levels of 3d metals on a site (19 in Si or Ge), this method was 0.18 eV off on average, or 16% of the gap (101% at worst), where guessing mid-gap is 24% off. Any that it didn't find in the gap (7) count as at its edge. That missed our pass mark, since it often mistook the change from one guest to another. As it's run here, 30 levels of 3d metals were 0.18 eV from measured ones on average, or 21% of their mean depth. Any that it didn't find in the gap (5) count as at its edge. The tests of the method as it's run here weren't blind: the calculation, and our rules for which values count, were refined after results on those cases had been seen, though nothing was fitted to them."}, "values": {"host_band_gap_eV": 3.14, "stable_charges": [1, 0, -1, -2], "transition_levels": [{"charges": "+1/0", "above_valence_band_eV": 0.47, "below_conduction_band_eV": 2.67}, {"charges": "0/-1", "above_valence_band_eV": 0.94, "below_conduction_band_eV": 2.19}, {"charges": "-1/-2", "above_valence_band_eV": 2.87, "below_conduction_band_eV": 0.27}], "capture_of_a_carrier": {"charge_before": 0, "captures": "electron", "zero_phonon_line_eV": 2.19, "relaxation_energy_eV": 0.28, "mean_phonon_energy_meV": 88, "huang_rhys_factor": 3.2, "classical_barrier_to_nonradiative_capture_eV": 3.22, "emission_peak_if_radiative_eV": 1.91, "emission_width_at_300_K_eV": 0.38}}}, "DD-RSH-CAM": {"method": {"name": "DD-RSH-CAM supercell at one k-point, with the atoms relaxed from where r²SCAN left them after a search in PBEsol, and corrected for its size, with r²SCAN's changes of energy in a larger supercell of 184 atoms", "program": "Our DFT code, after the semilocal runs in VASP 6.6.1, with our own scripts for the search, the relaxations and the size correction", "known_error": "As it's run here, against 42 measured levels of 3d metals on a site (19 in Si or Ge), this method was 0.23 eV off on average, or 19% of the gap (89% at worst), where guessing mid-gap is 24% off. Any that it didn't find in the gap (7) count as at its edge. That missed our pass mark, since it often mistook the change from one guest to another. It gave no value for 3 more. As it's run here, 27 levels of 3d metals were 0.44 eV from measured ones on average, or 51% of their mean depth. We count that as a miss. Any that it didn't find in the gap (7) count as at its edge. It gave no value for 3 more, which may be the harder ones. The tests of the method as it's run here weren't blind: the calculation, and our rules for which values count, were refined after results on those cases had been seen, though nothing was fitted to them."}, "values": {"host_band_gap_eV": 3.34, "stable_charges": [1, 0, -1, -2], "transition_levels": [{"charges": "+1/0", "above_valence_band_eV": 0.4, "below_conduction_band_eV": 2.94}, {"charges": "0/-1", "above_valence_band_eV": 0.89, "below_conduction_band_eV": 2.45}, {"charges": "-1/-2", "above_valence_band_eV": 3.26, "below_conduction_band_eV": 0.08}], "capture_of_a_carrier": {"charge_before": 0, "captures": "electron", "zero_phonon_line_eV": 2.45, "relaxation_energy_eV": 0.25, "mean_phonon_energy_meV": 86, "huang_rhys_factor": 3.0, "classical_barrier_to_nonradiative_capture_eV": 4.77, "emission_peak_if_radiative_eV": 2.2, "emission_width_at_300_K_eV": 0.36}}}}, "formation_energy_from_the_elements_in_mid_gap": {"about": "The guest comes from its element at 0 K, and any atom that it replaces returns to its own, so no compound limits their chemical potentials. The Fermi level is in the middle of HSE06's gap, and each method has its own lowest charge there. The elements have r²SCAN's structures and magnetic orders in each method, but for weak moments and moves worth under 0.05 eV, and any change that r²SCAN found in a larger supercell is added in each. Unless it's noted otherwise, the r²SCAN and rev-vdW-DF2 values are VASP's, shifted by our DFT code's difference from it on single points in r²SCAN. The HSE06 value comes from the same code and supercells as its levels, with no dispersion forces. The rev-vdW-DF2 value comes from single points in VASP on r²SCAN's structures and spins, at each charge within 0.5 eV of the lowest in r²SCAN. HSE06's and rev-vdW-DF2's formation energies haven't been checked against measurements. The charge in mid-gap is −1 in r²SCAN, −1 in HSE06, 0 in rev-vdW-DF2. HSE06's value rests on elemental Fe, and a hybrid is poorly suited to a magnetic metal.", "r²SCAN": {"program": "VASP, shifted towards our DFT code", "charge": -1, "energy_eV": 3.62}, "HSE06": {"program": "our DFT code", "charge": -1, "energy_eV": 3.24, "by_charge_with_fermi_level_at_valence_band_top_eV": {"+1": 3.4, "0": 3.87, "−1": 4.81, "−2": 7.68}}, "rev-vdW-DF2": {"program": "VASP, shifted towards our DFT code", "charge": 0, "energy_eV": 3.41}, "agreement": {"on_the_sign": "they agree", "spread_eV": 0.38, "spread_as_percent_of_the_mean_size": 11}}, "explaining_quantities": {"about": "These are for the first supercell, and the charges that came out stable, except those whose energy is only an estimate. Each functional relaxes from the last one's structure, and stops once it's predicted to gain under 8 meV more (16 in r²SCAN, after its first step), so distances may be a few hundredths of an Å off its own minimum, or still the last one's. One k-point can split bonds that should be equal, by as much as 6% for a soft centre in a narrow gap, and so a splitting of that size doesn't show a real distortion. A guest's move off its site may be false too. Orbitals are Kohn–Sham ones at the supercell's one k-point, which misses the band edges, and count from that functional's own valence-band top with no correction for the cell's charge, so they aren't transition levels. The nearest atoms needn't all be bonded.", "host_band_edges_on_r²SCAN's_structure_with_the_mean_potentials_aligned": {"r²SCAN": {"valence_band_top_eV": 0.0, "conduction_band_bottom_eV": 2.61}, "HSE06": {"valence_band_top_eV": -0.48, "conduction_band_bottom_eV": 2.66}}, "host_static_permittivity_in_r²SCAN_principal_values": [9.8, 9.8, 10.4], "r²SCAN": {"moments_and_shares": "within VASP's atomic spheres", "nearest_atoms_of_the_replaced_atom_Å": {"C": [1.89, 1.89, 1.89, 1.89]}, "by_charge": {"+2": {"nearest_atoms_Å": {"C": [1.88, 1.88, 1.88, 1.88]}, "guest_off_its_site_Å": 0.01, "largest_move_of_a_host_atom_Å": 0.05, "the_cell's_moment_μB": 2, "moment_on_the_guest_μB": 2.01, "highest_filled_orbital": {"eV": -0.31, "percent_on_the_guest": 4}, "lowest_empty_orbital": {"eV": 0.56, "percent_on_the_guest": 82}}, "+1": {"is_settled": false, "nearest_atoms_Å": {"C": [1.88, 1.88, 1.88, 1.89]}, "guest_off_its_site_Å": 0.02, "largest_move_of_a_host_atom_Å": 0.04, "the_cell's_moment_μB": 1, "moment_on_the_guest_μB": 1.11, "highest_filled_orbital": {"eV": 0.22, "percent_on_the_guest": 78}, "lowest_empty_orbital": {"eV": 0.79, "percent_on_the_guest": 83}}, "0": {"is_settled": false, "nearest_atoms_Å": {"C": [1.89, 1.9, 1.9, 1.92]}, "guest_off_its_site_Å": 0.01, "largest_move_of_a_host_atom_Å": 0.02, "the_cell's_moment_μB": 0, "highest_filled_orbital": {"eV": 0.45, "percent_on_the_guest": 79}, "lowest_empty_orbital": {"eV": 2.0, "percent_on_the_guest": 67}}, "-1": {"nearest_atoms_Å": {"C": [2.0, 2.0, 2.0, 2.0]}, "guest_off_its_site_Å": 0.0, "largest_move_of_a_host_atom_Å": 0.12, "the_cell's_moment_μB": 5, "moment_on_the_guest_μB": 3.65, "highest_filled_orbital": {"eV": 0.68, "percent_on_the_guest": 34}, "lowest_empty_orbital": {"eV": 2.22, "percent_on_the_guest": 91}}, "-2": {"nearest_atoms_Å": {"C": [2.02, 2.03, 2.03, 2.03]}, "guest_off_its_site_Å": 0.02, "largest_move_of_a_host_atom_Å": 0.15, "the_cell's_moment_μB": 4, "moment_on_the_guest_μB": 3.17, "highest_filled_orbital": {"eV": 2.2, "percent_on_the_guest": 92}, "lowest_empty_orbital": {"eV": 2.94, "percent_on_the_guest": 54}}}}, "HSE06": {"moments_and_shares": "Hirshfeld's and Voronoi's, in our DFT code", "nearest_atoms_of_the_replaced_atom_Å": {"C": [1.89, 1.89, 1.89, 1.89]}, "by_charge": {"+1": {"nearest_atoms_Å": {"C": [1.93, 1.93, 1.94, 1.94]}, "guest_off_its_site_Å": 0.02, "largest_move_of_a_host_atom_Å": 0.08, "the_cell's_moment_μB": 3, "moment_on_the_guest_μB": 3.1, "highest_filled_orbital": {"eV": 0.06, "percent_on_the_guest": 16}, "lowest_empty_orbital": {"eV": 1.06, "percent_on_the_guest": 20}}, "0": {"nearest_atoms_Å": {"C": [1.97, 1.97, 1.98, 1.98]}, "guest_off_its_site_Å": 0.01, "largest_move_of_a_host_atom_Å": 0.1, "the_cell's_moment_μB": 4, "moment_on_the_guest_μB": 3.52, "highest_filled_orbital": {"eV": 0.28, "percent_on_the_guest": 14}, "lowest_empty_orbital": {"eV": 1.14, "percent_on_the_guest": 17}}, "-1": {"no_atom_moved_in_this_functional": true, "nearest_atoms_Å": {"C": [2.0, 2.0, 2.0, 2.0]}, "guest_off_its_site_Å": 0.0, "largest_move_of_a_host_atom_Å": 0.12, "the_cell's_moment_μB": 5, "moment_on_the_guest_μB": 3.85, "highest_filled_orbital": {"eV": 0.46, "percent_on_the_guest": 13}, "lowest_empty_orbital": {"eV": 3.15, "percent_on_the_guest": 39}}, "-2": {"nearest_atoms_Å": {"C": [2.04, 2.04, 2.04, 2.05]}, "guest_off_its_site_Å": 0.01, "largest_move_of_a_host_atom_Å": 0.16, "the_cell's_moment_μB": 4, "moment_on_the_guest_μB": 3.35, "highest_filled_orbital": {"eV": 1.33, "percent_on_the_guest": 78}, "lowest_empty_orbital": {"eV": 3.58, "percent_on_the_guest": 2}}}}, "DD-RSH-CAM": {"moments_and_shares": "Hirshfeld's and Voronoi's, in our DFT code", "nearest_atoms_of_the_replaced_atom_Å": {"C": [1.89, 1.89, 1.89, 1.89]}, "by_charge": {"+1": {"nearest_atoms_Å": {"C": [1.95, 2.0, 2.01, 2.01]}, "guest_off_its_site_Å": 0.03, "largest_move_of_a_host_atom_Å": 0.12, "the_cell's_moment_μB": 3, "moment_on_the_guest_μB": 3.82, "highest_filled_orbital": {"eV": -0.13, "percent_on_the_guest": 10}, "lowest_empty_orbital": {"eV": 1.02, "percent_on_the_guest": 10}}, "0": {"nearest_atoms_Å": {"C": [1.99, 1.99, 2.0, 2.03]}, "guest_off_its_site_Å": 0.01, "largest_move_of_a_host_atom_Å": 0.13, "the_cell's_moment_μB": 4, "moment_on_the_guest_μB": 3.99, "highest_filled_orbital": {"eV": 0.11, "percent_on_the_guest": 8}, "lowest_empty_orbital": {"eV": 1.18, "percent_on_the_guest": 10}}, "-1": {"nearest_atoms_Å": {"C": [2.01, 2.01, 2.01, 2.02]}, "guest_off_its_site_Å": 0.0, "largest_move_of_a_host_atom_Å": 0.13, "the_cell's_moment_μB": 5, "moment_on_the_guest_μB": 4.17, "highest_filled_orbital": {"eV": 0.29, "percent_on_the_guest": 8}, "lowest_empty_orbital": {"eV": 3.64, "percent_on_the_guest": 22}}, "-2": {"nearest_atoms_Å": {"C": [2.06, 2.07, 2.07, 2.07]}, "guest_off_its_site_Å": 0.01, "largest_move_of_a_host_atom_Å": 0.19, "the_cell's_moment_μB": 4, "moment_on_the_guest_μB": 3.58, "highest_filled_orbital": {"eV": 0.81, "percent_on_the_guest": 76}, "lowest_empty_orbital": {"eV": 3.79, "percent_on_the_guest": 1}}}}}, "structure": {"host": {"relaxed_in": "r²SCAN", "relaxed_by": "our DFT code", "cell": {"a": 3.078, "c": 10.077}, "sites": [["Si", "2a", 0, 0, 0], ["Si", "2b", "1/3", "2/3", 0.2501], ["C", "2a", 0, 0, 0.1874], ["C", "2b", "1/3", "2/3", 0.4381]], "starting_structure": "a calculated one from the Alexandria database"}, "defect_in_r²SCAN": {"supercell_vectors_Å": [[0.0, 0.0, 10.077], [9.233, 5.331, 0.0], [0.0, 10.662, 0.0]], "the_16_nearest_atoms_from_the_guest_by_charge_Å": {"+2": [["C", 1.53, 0.88, -0.62], ["C", 0.01, 0.0, 1.88], ["C", 0.01, -1.78, -0.63], ["C", -1.53, 0.9, -0.63], ["Si", -3.09, -0.03, 0.03], ["Si", -1.57, -2.67, 0.03], ["Si", -1.51, 2.71, 0.03], ["Si", -1.52, 0.88, -2.56], ["Si", -1.57, 0.92, 2.52], ["Si", 0.01, -1.76, -2.56], ["Si", 0.01, -1.82, 2.52], ["Si", 1.59, -2.67, 0.03], ["Si", 1.53, 2.71, 0.03], ["Si", 1.53, 0.88, -2.56], ["Si", 3.11, -0.03, 0.03], ["Si", 1.59, 0.91, 2.52]], "+1, not settled": [["C", 1.53, 0.89, -0.64], ["C", 0.03, -1.78, -0.61], ["C", -1.53, 0.91, -0.61], ["C", 0.0, 0.0, 1.89], ["Si", -3.08, -0.02, 0.02], ["Si", -1.55, -2.66, 0.02], ["Si", 0.01, -1.76, -2.53], ["Si", -1.52, 0.89, -2.53], ["Si", 1.53, 2.69, 0.03], ["Si", 3.09, -0.02, 0.03], ["Si", 1.57, 0.9, 2.52], ["Si", -1.56, 0.9, 2.52], ["Si", 0.0, -1.8, 2.52], ["Si", -1.52, 2.7, 0.03], ["Si", 1.58, -2.67, 0.03], ["Si", 1.54, 0.89, -2.55]], "0, not settled": [["C", 1.55, 0.89, -0.63], ["C", 0.0, -1.79, -0.63], ["C", -1.55, 0.9, -0.63], ["C", 0.0, 0.0, 1.92], ["Si", -3.08, -0.01, 0.01], ["Si", -1.54, -2.66, 0.01], ["Si", 0.0, -1.77, -2.52], ["Si", -1.53, 0.89, -2.52], ["Si", -1.53, 2.67, 0.01], ["Si", 1.54, 0.89, -2.52], ["Si", 1.53, 2.67, 0.02], ["Si", -1.54, 0.89, 2.52], ["Si", 1.55, -2.66, 0.02], ["Si", 3.08, -0.01, 0.02], ["Si", 0.0, -1.78, 2.52], ["Si", 1.55, 0.89, 2.52]], "-1": [["C", 0.0, -1.89, -0.67], ["C", 1.63, 0.94, -0.67], ["C", -1.63, 0.94, -0.67], ["C", 0.0, 0.0, 2.0], ["Si", 1.55, 2.66, -0.01], ["Si", -3.08, 0.01, -0.01], ["Si", -1.53, -2.67, -0.01], ["Si", 1.53, -2.67, -0.01], ["Si", 3.08, 0.01, -0.01], ["Si", -1.55, 2.66, -0.01], ["Si", 0.0, -1.77, 2.52], ["Si", -1.55, 0.9, -2.51], ["Si", 1.54, 0.89, 2.52], ["Si", -1.53, 0.89, 2.53], ["Si", 0.0, -1.79, -2.51], ["Si", 1.55, 0.9, -2.51]], "-2": [["C", 1.65, 0.94, -0.7], ["C", -0.03, 0.0, 2.03], ["C", -1.67, 0.94, -0.68], ["C", -0.01, -1.91, -0.69], ["Si", 1.53, 2.63, -0.03], ["Si", 1.5, 0.87, 2.51], ["Si", 3.06, 0.01, -0.03], ["Si", -0.02, -1.76, 2.51], ["Si", 1.5, -2.68, -0.03], ["Si", -1.57, 2.64, -0.02], ["Si", -1.53, -2.67, -0.03], ["Si", -1.56, 0.88, -2.5], ["Si", 1.54, 0.89, -2.51], ["Si", -1.54, 0.87, 2.52], ["Si", -3.08, 0.01, -0.03], ["Si", -0.01, -1.8, -2.51]]}}}, "notes": {"on all the methods": ["Charges from +2 to −4 were calculated, in a supercell of 96 atoms whose images lie 10.1 Å apart. There, at one mean-value k-point, away from Γ, VASP relaxed 96 defect structures with PBEsol, and then, with r²SCAN, the best at each charge that the defect held. A relaxation stops, often at its first step in the second functional, once it is predicted to gain under 4 meV more in the first or 8 meV in the second (16 after its first step), and that gain is counted. One that runs out of steps may have up to 50 meV left. The size correction (after Kumagai and Oba) uses a static permittivity of 9.8 to 10.4 by axis. Of the structures in PBEsol, 20 began from random distortions on the reported site, at charges of +2, +1, 0, −1 and −2. Where PBEsol left other forms near the best there, the lowest few were relaxed in r²SCAN too. That stage found no clearly lower state that is counted. Each of two sites of Si had its own search through the charges. The numbers here are for the site Si2, on which the defect costs least in r²SCAN, to within 0.05 eV, at a charge of 0.", "The levels on the other site are only for information, and are from r²SCAN's energies in the first supercell, counted from HSE06's valence-band top. On Si1 it costs 0.04 eV more in mid-gap, and has (+2/+1) at 0.31 eV; (+1/0) at 0.92 eV; (0/−1) at 1.43 eV.", "Only the nearest neighbours are listed, so longer bonds may be left out.", "An element's sites are numbered in the order in which the structure lists them.", "Every value leaves out spin–orbit coupling, which in r²SCAN hardly changes the host's gap.", "The host was relaxed with its symmetry kept. On a coarser k-mesh that both codes took, VASP's gap with the supercell's PAW files differs from our DFT code's in HSE06 by +0.004 eV (+0.1%), and in DD-RSH-CAM by +0.027 eV (+0.8%).", "DD-RSH-CAM's share of exact exchange comes from the electronic permittivity in r²SCAN, and wasn't made self-consistent. Fitted to the screening in the random-phase approximation on r²SCAN's bands, its inverse range is 1.45 Å⁻¹.", "The search can still miss a lower structure. In 91 settled defects of a random sample, twelve further random starting structures at each charge that they held lowered the least energy at some Fermi level by over 0.1 eV in 11, in r²SCAN's first supercell. The median of those falls was 0.4 eV (17% of the gap), and the largest 1.9 eV. Counting unstable charges too, 27 of 424 states fell by over 0.1 eV. This record's values include no such further random structures.", "To scale any error here, 0.1 eV is 3.2% of this crystal's gap in HSE06. The tests and other runs of ours that the methods' notes cite mostly used earlier builds of the programs."], "on r²SCAN": ["At a charge of 0, HSE06's search found another spin lower, by up to 0.50 eV. That may not have been run or counted in r²SCAN, so its energy there may be too high, and a level wrong or missing.", "Aligned by the mean electrostatic potential, HSE06's valence-band top lies 0.48 eV below r²SCAN's, and its conduction-band bottom 0.05 eV above r²SCAN's, whose gap is 2.61 eV with the supercell's settings. Unless it is said below, a deep level stays put while those edges move, so its depth changes by that edge's shift.", "With r²SCAN, VASP also relaxed the states that are stable or nearly so in a larger supercell, of 184 atoms whose images lie 13.0 Å apart, and corrected them likewise. That changed their energies by −0.05 eV at +2, −0.05 eV at +1, −0.03 eV at 0, −0.02 eV at −1 and −0.03 eV at −2. The results include those changes, while the structures and the relaxation that follows a capture are the first cell's. Any other charge takes the change of the nearest one that was repeated. Counting from the valence-band top, the first cell alone gave (+2/+1) at 0.34 eV; (+1/0) at 0.89 eV; (0/−1) at 1.42 eV; (−1/−2) at 3.13 eV.", "At a charge of −2, with four unpaired electrons and 93% of the atoms' spin on one Fe, it has 4 C at 2.03 Å, where Si had 4 C at 1.89 Å. At a charge of −1, with five unpaired electrons and 86% of the atoms' spin on one Fe, it has 4 C at 2.00 Å, where Si had 4 C at 1.89 Å. At a charge of 0, it has 4 C at 1.90 Å, where Si had 4 C at 1.89 Å. At a charge of +1, with one unpaired electron and 82% of the atoms' spin on one Fe, it has 4 C at 1.89 Å, where Si had 4 C at 1.89 Å. At a charge of +2, with two unpaired electrons and 85% of the atoms' spin on one Fe, it has 4 C at 1.88 Å, where Si had 4 C at 1.89 Å.", "The atoms then move, by 0.5 amu^½ Å in mass-weighted distance, and give 0.23 eV to phonons, so the emission peaks at 2.00 eV. Of that relaxation, 0.10 eV is the correction for the cell's size, mostly for the ions' polarisation beyond it. The motion and its forces are only those within the cell. By the forces that set off that motion, the phonons' mean energy is 84 meV, and so the Huang–Rhys factor is 2.8. That makes the band 0.33 eV wide at half its height in the cold, and 0.34 eV at 300 K. The two states' parabolas cross 4.3 eV up, which is the classical barrier to capture without light. Any error in HSE06's gap passes into these energies. Stiff modes rule the phonons' mean energy, so the Huang–Rhys factor is a lower bound. This isn't the light of a transition within Fe's own d or f shells, which wasn't calculated. In our tests of an earlier version of this method in GaN, emission peaks were 0.15 to 0.9 eV too low, or 4 to 26% of its gap.", "Where Fe has a partly filled d or f shell, its levels are less sure, since r²SCAN misplaces such a shell. The spin isn't settled, since in the first supercell, with three unpaired electrons the charge of +1 lies only about 0.08 eV higher than with one; and with four unpaired electrons the charge of 0 lies only about 0.06 eV higher than with none. That near the conduction-band bottom, and at so high a charge, (−1/−2) may not lie in the gap at all, given the error of the correction for the cell's size.", "With the Fermi level at the valence-band top, the formation energy is 11.96 eV at a charge of −3 and 16.52 eV at −4. By these runs those charges are never stable, and in a larger cell the defect may not keep them.", "The level (+2/+1) lies inside r²SCAN's own valence band, and would leave the gap if it moved with that edge to HSE06's. The level (−1/−2) lies inside r²SCAN's own conduction band, and would leave the gap if it moved with that edge to HSE06's. HSE06 often makes so wide a gap too narrow, by a few tenths of an eV or, in the widest, by over 2 eV, so levels may lie further from one edge or both than is given, and one just inside the true gap may be missed. The edges' error also passes into the formation energies of charged states, and of those with a shallow or localised carrier.", "The chemical potentials rest on energies at 0 K in r²SCAN, by our DFT code, of the elements, the host and any competing phases, each relaxed within its symmetry and searched for lower magnetic states in small cells. Those phases were picked from lists of known and predicted crystals by earlier calculations and learned potentials' estimates, so one may have been missed. Unmeasured cells that seem to be only the host with a little of the guest weren't counted."], "on HSE06": ["Our DFT code then relaxed the perfect cell and ten of the defect's structures in HSE06, on the same lattice. The perfect cell's atoms hardly moved. The valence-band top and the gap of 3.14 eV are HSE06's by our DFT code for the crystal's own cell, whose atoms were relaxed likewise, but on a k-mesh and with its symmetry kept. That hardly changed the gap.", "At each structure's end our DFT code searched for a lower electronic state, with the net spin free. The atoms were held in that search, so it can miss a state that is lower only once they have moved. At a charge of 0 the state that counts is that search's, with four unpaired electrons, and lies 0.50 eV below the state with two unpaired electrons from which the search began, which is part of its gain on relaxing.", "With r²SCAN, VASP also relaxed the states that are stable or nearly so in a larger supercell, of 184 atoms whose images lie 13.0 Å apart, and corrected them likewise. That changed their energies by −0.05 eV at +2, −0.05 eV at +1, −0.03 eV at 0, −0.02 eV at −1 and −0.03 eV at −2. HSE06 wasn't run in that cell, and its energies at those charges are given the same changes. Any other charge takes the change of the nearest one that was repeated.", "As the Fermi level rises through the gap, the defect's charge goes from +1 to 0, then −1, then −2. (+1/0) lies 0.47 eV above the valence-band top and 2.67 eV below the conduction-band bottom. (0/−1) lies 0.94 eV above the valence-band top and 2.19 eV below the conduction-band bottom. (−1/−2) lies 2.87 eV above the valence-band top and 0.27 eV below the conduction-band bottom.", "Counting from the valence-band top, the study from r²SCAN's energies, in the same gap, has (+2/+1) at 0.35 eV; (+1/0) at 0.91 eV; (0/−1) at 1.42 eV; (−1/−2) at 3.12 eV.", "At a charge of −2, with four unpaired electrons and 84% of the atoms' spin on one Fe, it has 4 C at 2.04 Å, where Si had 4 C at 1.89 Å. At a charge of −1, with five unpaired electrons and 77% of the atoms' spin on one Fe, it has 4 C at 2.00 Å, where Si had 4 C at 1.89 Å. At a charge of 0, with four unpaired electrons and 81% of the atoms' spin on one Fe, it has 4 C at 1.98 Å, where Si had 4 C at 1.89 Å. At a charge of +1, with three unpaired electrons and 82% of the atoms' spin on one Fe, it has 4 C at 1.94 Å, where Si had 4 C at 1.89 Å.", "In HSE06 some of the charge is in a band at a charge of −3 and −4, so those are left out.", "The defect's own relaxation in HSE06 gained 0.01 eV at +2, 0.02 eV at +1, 0.52 eV at 0, 0.00 eV at −1 and 0.01 eV at −2.", "At a charge of 0 the defect can capture an electron from the conduction-band bottom, which frees 2.19 eV. The atoms then move, by 0.6 amu^½ Å in mass-weighted distance, and give 0.28 eV to phonons, so the emission peaks at 1.91 eV. Of that relaxation, 0.10 eV is the correction for the cell's size, mostly for the ions' polarisation beyond it. The motion and its forces are only those within the cell. By the forces that set off that motion, the phonons' mean energy is 88 meV, and so the Huang–Rhys factor is 3.2. That makes the band 0.37 eV wide at half its height in the cold, and 0.38 eV at 300 K. The two states' parabolas cross 3.2 eV up, which is the classical barrier to capture without light. Any error in HSE06's gap passes into these energies. Stiff modes rule the phonons' mean energy, so the Huang–Rhys factor is a lower bound. This isn't the light of a transition within Fe's own d or f shells, which wasn't calculated. This hybrid's light, as it's calculated here, wasn't checked against measurement.", "Where Fe has a partly filled d or f shell, its levels are less sure, since its starting structures and spins come from semilocal functionals, and a hybrid too can misplace such a shell. That near the conduction-band bottom, and at so high a charge, (−1/−2) may not lie in the gap at all, given the error of the correction for the cell's size.", "HSE06 often makes so wide a gap too narrow, by a few tenths of an eV or, in the widest, by over 2 eV, so levels may lie further from one edge or both than is given, and one just inside the true gap may be missed."], "on DD-RSH-CAM": ["Our DFT code then relaxed the perfect cell and ten of the defect's structures in DD-RSH-CAM, on the same lattice. The perfect cell's atoms hardly moved. The valence-band top and the gap of 3.34 eV are DD-RSH-CAM's by our DFT code for the crystal's own cell, whose atoms were relaxed likewise, but on a k-mesh and with its symmetry kept. That hardly changed the gap. DD-RSH-CAM's share of exact exchange falls from 100% at short range to 15% at long range, which is the inverse of the crystal's electronic permittivity, and is half way between at 0.3 Å.", "At each structure's end our DFT code searched for a lower electronic state, with the net spin free. The atoms were held in that search, so it can miss a state that is lower only once they have moved. At a charge of +1 the state that counts is that search's, with three unpaired electrons, and lies 0.70 eV below the state with one unpaired electron from which the search began, which is part of its gain on relaxing. At a charge of 0 the state that counts is that search's, with four unpaired electrons, and lies 2.04 eV below the state with no net spin from which the search began, which is part of its gain on relaxing.", "With r²SCAN, VASP also relaxed the states that are stable or nearly so in a larger supercell, of 184 atoms whose images lie 13.0 Å apart, and corrected them likewise. That changed their energies by −0.05 eV at +2, −0.05 eV at +1, −0.03 eV at 0, −0.02 eV at −1 and −0.03 eV at −2. DD-RSH-CAM wasn't run in that cell, and its energies at those charges are given the same changes. Any other charge takes the change of the nearest one that was repeated.", "As the Fermi level rises through the gap, the defect's charge goes from +1 to 0, then −1, then −2. (+1/0) lies 0.40 eV above the valence-band top and 2.94 eV below the conduction-band bottom. (0/−1) lies 0.89 eV above the valence-band top and 2.45 eV below the conduction-band bottom. (−1/−2) lies 3.26 eV above the valence-band top and 0.08 eV below the conduction-band bottom.", "Counting from the valence-band top, the study from r²SCAN's energies, in HSE06's gap of 3.1 eV, has (+2/+1) at 0.35 eV; (+1/0) at 0.91 eV; (0/−1) at 1.42 eV; (−1/−2) at 3.12 eV.", "At a charge of −2, with four unpaired electrons and 90% of the atoms' spin on one Fe, it has 4 C at 2.07 Å, where Si had 4 C at 1.89 Å. At a charge of −1, with five unpaired electrons and 83% of the atoms' spin on one Fe, it has 4 C at 2.02 Å, where Si had 4 C at 1.89 Å. At a charge of 0, with four unpaired electrons and 84% of the atoms' spin on one Fe, it has 4 C at 1.99 to 2.03 Å, where Si had 4 C at 1.89 Å. At a charge of +1, with three unpaired electrons and 77% of the atoms' spin on one Fe, it has 4 C at 1.95 to 2.01 Å, where Si had 4 C at 1.89 Å.", "In DD-RSH-CAM some of the charge is in a band at a charge of −3 and −4, so those are left out.", "The defect's own relaxation in DD-RSH-CAM gained 0.33 eV at +2, 1.08 eV at +1, 2.05 eV at 0, 0.01 eV at −1 and 0.05 eV at −2.", "At a charge of 0 the defect can capture an electron from the conduction-band bottom, which frees 2.45 eV. The atoms then move, by 0.6 amu^½ Å in mass-weighted distance, and give 0.25 eV to phonons, so the emission peaks at 2.20 eV. Of that relaxation, 0.09 eV is the correction for the cell's size, mostly for the ions' polarisation beyond it. The motion and its forces are only those within the cell. By the forces that set off that motion, the phonons' mean energy is 86 meV, and so the Huang–Rhys factor is 3.0. That makes the band 0.35 eV wide at half its height in the cold, and 0.36 eV at 300 K. The two states' parabolas cross 4.8 eV up, which is the classical barrier to capture without light. Any error in DD-RSH-CAM's gap passes into these energies. Stiff modes rule the phonons' mean energy, so the Huang–Rhys factor is a lower bound. This isn't the light of a transition within Fe's own d or f shells, which wasn't calculated. This hybrid's light, as it's calculated here, wasn't checked against measurement.", "Where Fe has a partly filled d or f shell, its levels are less sure, since its starting structures and spins come from semilocal functionals, and a hybrid too can misplace such a shell. That near the conduction-band bottom, and at so high a charge, (−1/−2) may not lie in the gap at all, given the error of the correction for the cell's size."]}, "run_times": ["HSE06 single point, with a search for lower states, in our DFT code (96 atoms): 147 s on 8 vCPUs (AMD EPYC).", "HSE06 relaxation, with a search for lower states, in our DFT code (96 atoms): 65 s on 8 vCPUs (AMD EPYC).", "HSE06 band edges of the host in our DFT code, 2 runs (8 atoms): 6 to 9 s each on 16 vCPUs (AMD EPYC).", "HSE06 relaxation of the host's own cell in our DFT code (8 atoms): 11 s on 8 vCPUs (AMD EPYC).", "HSE06 relaxation, with a search for lower states, in our DFT code, 10 runs (96 atoms): 16 to 60 s each on one H200.", "DD-RSH-CAM single point, with a search for lower states, in our DFT code (96 atoms): 237 s on 8 vCPUs (AMD EPYC).", "DD-RSH-CAM relaxation, with a search for lower states, in our DFT code (96 atoms): 75 s on 8 vCPUs (AMD EPYC).", "DD-RSH-CAM band edges of the host in our DFT code, 2 runs (8 atoms): 7 to 9 s each on 16 vCPUs (AMD EPYC).", "DD-RSH-CAM relaxation of the host's own cell in our DFT code (8 atoms): 19 s on 8 vCPUs (AMD EPYC).", "DD-RSH-CAM relaxation, with a search for lower states, in our DFT code, 10 runs (96 atoms): 30 to 118 s each on one H200.", "HSE06 single point, with a search for lower states, in our DFT code (96 atoms): 17 s on one H200.", "DD-RSH-CAM single point, with a search for lower states, in our DFT code (96 atoms): 20 s on one H200.", "HSE06 single point of a reference in our DFT code, 2 runs (1 to 2 atoms): 7 to 43 s each on 8 vCPUs (AMD EPYC).", "r²SCAN single point, with a search for lower states, in our DFT code, 6 runs (96 atoms): 34 to 270 s each on 8 vCPUs (AMD EPYC, Intel Xeon).", "r²SCAN single point of a reference in our DFT code, 2 runs (1 to 2 atoms): 3 to 4 s each on 8 vCPUs (AMD EPYC).", "G₀W₀ of the host in our DFT code (8 atoms): 16 s on 16 vCPUs (AMD EPYC).", "G₀W₀ of a doped supercell in our DFT code (96 atoms): 69 s on 16 vCPUs (Intel Xeon)."]}